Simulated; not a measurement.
{"formula": "MgBeS2", "space_group": "Cm", "property": "relaxed structure and formation energy", "method": {"name": "r²SCAN", "program": "dft", "known_error": "On compounds other than oxides and halides in our tests, it missed measured formation enthalpies by 0.06 eV per atom and volumes by 1.6% on average. Its competing phases and elements may have used any of our builds. Put on one zero, their energies agreed within 0.13 meV per atom in nine of ten, but about one magnetic run in fifty ended in another state."}, "notes": ["A learned potential took the relaxation's first steps, and DFT finished it. No distortion of lower symmetry was looked for, except any that an order of spins or orbitals brings, so the crystal may be unstable against one.", "The hull is built from a list of measured and predicted phases of these elements, in the same method. Most of those were relaxed by a learned potential and then loosely by DFT, which in a few left the potential's cell as it was.", "A label such as Mg1 counts that element's sites, in the structure's order.", "The formation energy is relative to hcp Mg, hcp Be and orthorhombic S₈.", "Our list of phases has no other structure of this formula, so none was compared.", "The gap in r²SCAN is typically 20 to 30% too narrow, by our tests."], "values": {"formation_energy_eV_per_atom": -1.367, "energy_above_hull_meV_per_atom": 82, "cohesive_energy_eV_per_atom": 4.22, "band_gap_eV": 3.78, "gap_is_direct": false, "least_direct_gap_eV": 3.96, "density_g_per_cm3": 2.22, "volume_Å3_per_atom": 18.21, "magnetic_order": "none", "dimensions_of_bonding": 3, "is_polar": true, "nearest_neighbours_Å": {"Be–S": 2.1, "Mg–S": 2.41}, "neighbours": {"Mg1 and Mg2": "4 S at 2.41 to 2.45 Å [MgS₄ tetrahedron, angles 99 to 116°]", "Be1 and Be2": "4 S at 2.10 to 2.19 Å [BeS₄ tetrahedron, angles 107 to 115°]", "S1 and S3": "2 Be at 2.13 to 2.17 Å (115 to 122° apart) and 2 Mg at 2.41 to 2.45 Å", "S2": "1 Be at 2.10 Å and 3 Mg (2 at 2.41 and 1 at 2.42 Å)", "S4": "3 Be (1 at 2.13 and 2 at 2.19 Å) and 1 Mg at 2.45 Å"}, "shortest_distances_of_other_pairs_Å": {"Be–Be": 3.6, "Mg–Be": 3.64, "Mg–Mg": 3.67}, "lowest_mixture_of_other_formulas": [{"formula": "BeS", "space_group": "F-43m", "share_of_atoms": 0.5, "formation_energy_eV_per_atom": -1.222, "structure_is_from": "the Materials Project"}, {"formula": "MgS", "space_group": "Fm-3m", "share_of_atoms": 0.5, "formation_energy_eV_per_atom": -1.677, "structure_is_from": "the Materials Project"}], "energy_above_that_mixture_meV_per_atom": 82}, "structure": {"cell": {"a": 12.232, "b": 3.672, "c": 6.567, "beta": 99.01}, "sites": [["Mg", "2a", 0, 0, 0], ["Mg", "2a", 0.2405, 0, 0.7218], ["Be", "2a", 0.4886, 0, 0.478], ["Be", "2a", 0.7478, 0, 0.2447], ["S", "2a", 0.2009, 0, 0.0758], ["S", "2a", 0.4408, 0, 0.772], ["S", "2a", 0.6644, 0, 0.5063], ["S", "2a", 0.9237, 0, 0.3229]], "relaxed_in": "r²SCAN", "before_relaxation": {"source": "a calculated one from the Alexandria database", "space_group": "Cm", "cell": {"a": 12.269, "b": 3.679, "c": 6.599, "beta": 98.95}, "sites": [["Mg", "2a", 0, 0, 0], ["Mg", "2a", 0.2404, 0, 0.7216], ["Be", "2a", 0.4884, 0, 0.477], ["Be", "2a", 0.748, 0, 0.2448], ["S", "2a", 0.2016, 0, 0.0768], ["S", "2a", 0.4411, 0, 0.7703], ["S", "2a", 0.6638, 0, 0.5045], ["S", "2a", 0.9235, 0, 0.3234]]}}, "notes_on_the_results": {"notes": ["Through its 4 S, each Mg shares corners with 5 Mg (Mg–S–Mg 99 to 107°) and 7 Be. Through its 4 S, each Be shares corners with 7 Mg and 5 Be (Be–S–Be 113 to 122°).", "No moments survive from a start with parallel spins.", "The band gap is indirect, from Γ to the zone-boundary point k = (0.5, 0.5, −0.5). The least direct gap lies at a point near k = (0.94, 0, −0.06). Here k is in the reciprocal axes of the conventional cell."]}, "run_times": {"relaxation_and_ground_state": ["The learned potential PET-MAD, first guess at the structure, which DFT may not use (8 atoms): 17 s on 4 vCPUs (Intel Xeon).", "r²SCAN single point, 2 runs (8 atoms): 11 s (270 k-points) and 13 s (72 k-points, spin-polarised) on 4 vCPUs (AMD EPYC).", "r²SCAN relaxation (8 atoms, 72 k-points, 4 steps): 11 s on 4 vCPUs (AMD EPYC).", "r²SCAN single point with band energies, 3 runs (8 atoms, 72 k-points): from 7 s (bands at 11 k-points) to 18 s (bands at 142 k-points) on 4 vCPUs (AMD EPYC), summing to 36 s.", "Together these used 5.9 vCPU-minutes."]}}